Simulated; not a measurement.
{"formula": "SbAsO4", "space_group": "P2_1/c", "property": "Mössbauer parameters", "of": {"nucleus": "121Sb"}, "method": {"name": "r²SCAN", "program": "dft", "known_error": "In our tests its isomer shifts missed 16 measured ones by 0.5 mm/s on average, and its quadrupole couplings missed 83 measured ones of various elements, three of them Sb's, by 10% in the median."}, "notes": ["The parameters are for atoms at rest. Velocities are for the γ ray of 37.13 keV. The coupling is eQVzz, for the ground level's tabulated quadrupole moment Q of −543 mb (Stone, IAEA, INDC(NDS)-0833, 2021).", "The isomer shift is against InSb, from the density at the nucleus by a straight line that is fitted to the measured shifts of 16 sites. In our tests that line put InSb itself at +0.47 mm/s, and not at zero. How well it ranks similar crystals hasn't been tested.", "Spin–orbit coupling is left out, which can move the gradients at and beside Sb. In our tests it moved some heavy elements' by next to nothing, and Bi's in Bi₂Se₃ by over half.", "The remaining notes are on the crystal's structure and ground state.", "The gap in r²SCAN is typically 20 to 30% too narrow, by our tests."], "structure": {"cell": {"a": 6.752, "b": 7.432, "c": 8.122, "beta": 124.78}, "sites": [["Sb", "4e", 0.1761, 0.0916, 0.2933], ["As", "4e", 0.3126, 0.6738, 0.2096], ["O", "4e", 0.1433, 0.6329, 0.6229], ["O", "4e", 0.1434, 0.5236, 0.2366], ["O", "4e", 0.3317, 0.597, 0.0188], ["O", "4e", 0.4035, 0.2044, 0.1038]], "relaxed_in": "r²SCAN", "starting_structure": "a guess, made by putting other elements into another crystal's structure, and relaxing or resizing it with learned potentials"}, "values": {"sites": {"Sb": {"isomer_shift_mm_per_s": -8.19, "quadrupole_coupling_mm_per_s": 11.43, "Vzz_1e21_V_per_m2": -26.1, "asymmetry": 0.34, "Vzz_axis": "at 39° to its shortest bond (to O)"}}}, "ground_state": {"method": "r²SCAN", "program": "dft", "energy_above_hull_meV_per_atom": 74, "magnetic_order": "none"}, "notes_on_the_results": {"notes": ["By Löwdin's projections, Sb's valence shell holds 1.82 s and 1.61 p electrons, of which the p orbital along the axis of Vzz holds 0.66 electrons, and the two across it 0.48 each on average. These counts move charge from anions to cations, so they compare only between sites with like neighbours, and to about 0.03 electron. In our tests an imbalance of under 0.2 electron followed the gradient poorly. In a few test crystals an s electron was worth about −19 mm/s of shift, and a p electron +1.", "The remaining notes are on the crystal's structure and ground state.", "Another structure of this formula, a measured one (COD 9011214) in space group P2_1/m, whose strongest bonds, judged by their lengths, form layers, lies 54 meV per atom below the crystal."]}, "run_times": {"this_property": ["r²SCAN single point with electric field gradients (24 atoms, 120 k-points): 13 s on 16 vCPUs (AMD EPYC).", "r²SCAN single point (24 atoms, 120 k-points): 16 s on 16 vCPUs (AMD EPYC).", "Together these used 7.7 vCPU-minutes."]}}